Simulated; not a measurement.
{"material": "amorphous SiO₂/largely crystalline HfO₂ with an oxide layer of 75% Li and 25% Th", "family": "dipole layers between amorphous silica and largely crystalline hafnia", "design": {"dopant": "Th", "codopant": "Li", "share": 75}, "added_cations_1e14_per_cm2": {"Li": 5.44, "Th": 1.81}, "method": "Learned potentials made this structure. NEP89 quenched the two films, and PET-MAD relaxed them, and then, with every mass set to 25 u, melted the middle of the stack at 5000 K, held it at 3200 K for 4.5 ps, cooled it to 1400 K in 9 ps and then to 100 K, and relaxed it. r²SCAN at 500 eV (PAW, Γ point, dipole correction) then relaxed it for up to 12 steps, towards 0.12 eV/Å. Atoms tagged 0 stayed where the potentials put them, and those tagged 2 moved as one body. The undoped stacks' and crystalline oxides' values were calculated beforehand in the DFT code, with the same PAW files. A threshold shift is the vacuum step of a blank, which is the same stack with a layer of HfO₂, less this stack's.", "check_against_measurements": "This method missed its check: for six elements, differences between mean shifts were 0.32 V off, where 0.25 was allowed and predicting no change gives 0.44. That supports a large change's direction, and not its size. The other quantities are unchecked. No measured shift was compared for Li. No measured shift was compared for Th.", "limits": "There is no silicon channel, gate metal or fixed charge, and the layer was put at the interface by hand. The potentials have no explicit long-range electrostatics. PET-MAD's energies favour large dipoles more than r²SCAN's do, so it probably exaggerates differences between layers. The slab's free faces can set its gap. The melt's height is fixed by an assumed volume for each oxide, which the added thickness mostly repeats.", "note": "This is one small glass. Its step scatters from glass to glass by 0.6 to 1.2 V, depending on the layer, so only the mean of many is a prediction. A state's shares are as the DFT code divides it among the atoms, and another division would give other shares.", "zero_of_the_shifts": "The blank only adds HfO₂ to HfO₂, which should shift nothing, yet its vacuum step lies 0.26 ± 0.05 V from that of the stack with no layer, for an unknown cause. So the zero of these shifts is unsure by about that much, and those from the blank were mostly more negative than the measured ones.", "threshold_shift_of_all_cells_V": {"mean": -0.895, "standard_error": 0.072, "cells": 128, "mean_from_the_stack_with_no_layer": -0.631}, "r2SCAN": {"vacuum_step_hafnia_less_silica_eV": 0.083, "slab_gap_eV": 4.096, "highest_filled_state_shares": {"O": 0.96, "Si": 0.0, "Hf": 0.04, "Li": 0.0, "Th": 0.0}, "lowest_empty_state_shares": {"O": 0.56, "Si": 0.15, "Hf": 0.23, "Li": 0.02, "Th": 0.05}, "threshold_shift_V": -1.051, "largest_force_left_eV_per_angstrom": 0.11, "dopants": {"Li": {"effective_coordination_number": 3.43, "oxygen_bond_angstrom": 1.996, "share_of_its_oxygens_on_Si": 0.38, "share_of_its_oxygens_on_Hf": 0.86}, "Th": {"effective_coordination_number": 5.91, "oxygen_bond_angstrom": 2.347, "share_of_its_oxygens_on_Si": 0.18, "share_of_its_oxygens_on_Hf": 0.82}}, "Si_O_Si_bridges": 43, "oxygens_on_one_Si": 10, "O_O_bonds": 0}, "structure_from_the_learned_potentials": {"cell_angstrom": [10.5, 10.5, 28.0], "elements": "O O O Si O O Si O O Si Si Si O O Si Si O Si O Si O Si Si Si O O Si O Si O O O Si Si O O Si O O Si O O Si O O O O O O O O O O Si O Si Si O O Si O O O O O O O O Si O O O O Hf Hf O O O O O O O O Hf Hf O O Hf O O O Hf O O O O Hf Hf O O O O Hf O Hf O O O Hf O Hf Hf O O O O O Hf Hf Hf O O O Hf Hf O O Hf O Hf O O O Hf O Hf O O O O Hf O Hf O Li Li O O Li Li O Th O O Li Li O Th O", "tags": "011011110011110001000010000011011101011110111101000011001110011110001010212112212221211212111111112222111222212212111221122122111222221121122211111111111111111", "positions_angstrom": [[9.99, 1.163, 5.49], [6.21, 1.563, 10.801], [1.504, 3.228, 16.474], [6.334, 0.602, 7.28], [10.077, 8.527, 9.476], [6.579, 6.462, 12.67], [0.387, 4.338, 13.379], [10.224, 9.516, 12.1], [8.33, 4.993, 7.982], [7.31, 4.896, 9.246], [10.18, 1.804, 9.385], [4.879, 8.446, 10.12], [8.078, 10.306, 11.145], [0.142, 2.985, 10.412], [10.016, 8.405, 7.87], [2.273, 7.023, 7.1], [2.165, 5.665, 6.202], [7.064, 7.121, 11.282], [5.89, 4.426, 8.566], [10.462, 2.546, 6.279], [2.137, 4.033, 8.271], [7.879, 7.685, 6.056], [3.171, 4.181, 12.145], [8.198, 4.75, 6.365], [9.816, 9.944, 7.369], [5.176, 10.099, 6.728], [4.969, 8.501, 6.95], [7.59, 0.715, 6.261], [5.594, 2.108, 12.211], [6.813, 6.228, 9.979], [8.616, 7.689, 7.494], [4.357, 3.125, 11.805], [9.998, 4.474, 10.568], [8.601, 9.183, 12.173], [2.608, 6.528, 8.625], [8.378, 4.346, 10.381], [9.007, 10.452, 6.044], [3.753, 5.094, 13.369], [2.662, 4.854, 10.774], [7.405, 0.762, 10.052], [1.841, 3.537, 12.94], [3.49, 7.952, 6.505], [3.065, 8.58, 11.581], [8.571, 7.643, 11.581], [8.574, 1.745, 9.534], [6.727, 2.959, 13.03], [8.546, 9.016, 5.293], [10.346, 5.048, 12.042], [6.987, 0.029, 8.644], [0.841, 7.789, 7.149], [8.214, 6.169, 5.522], [1.482, 3.083, 5.918], [2.863, 8.392, 13.151], [3.769, 0.916, 14.27], [6.249, 7.796, 6.212], [5.566, 3.624, 7.167], [1.966, 5.225, 9.355], [6.3, 8.482, 10.86], [0.424, 0.475, 9.957], [2.477, 4.132, 6.686], [10.492, 2.224, 7.862], [9.945, 3.089, 13.782], [4.022, 9.696, 10.772], [3.98, 7.33, 10.97], [1.701, 8.694, 10.762], [5.664, 2.043, 7.48], [4.088, 3.887, 6.539], [4.992, 8.235, 8.538], [0.338, 9.467, 10.546], [6.736, 4.058, 6.118], [0.354, 5.439, 9.576], [9.41, 3.754, 5.935], [3.568, 0.44, 20.694], [7.336, 0.3, 18.108], [2.156, 5.696, 21.178], [10.176, 0.487, 14.699], [1.794, 9.298, 19.133], [8.776, 2.198, 22.658], [8.778, 9.194, 22.659], [5.955, 7.305, 17.802], [1.041, 0.447, 20.893], [6.292, 3.948, 20.894], [0.719, 9.197, 22.705], [5.78, 5.673, 16.587], [10.072, 0.446, 22.285], [1.015, 5.204, 14.62], [8.483, 2.926, 16.216], [2.157, 9.196, 21.179], [8.978, 5.492, 14.323], [8.777, 5.698, 22.66], [7.11, 9.516, 16.426], [10.322, 1.566, 16.429], [7.391, 2.149, 19.014], [9.098, 0.34, 17.226], [10.032, 4.952, 17.472], [7.79, 9.09, 13.549], [1.704, 7.578, 18.156], [8.034, 3.682, 14.452], [8.82, 7.441, 20.701], [3.527, 9.194, 22.652], [8.82, 0.442, 20.702], [0.718, 2.197, 22.706], [8.334, 3.797, 18.246], [1.424, 0.264, 16.624], [10.186, 6.373, 15.958], [6.293, 0.449, 20.893], [3.567, 3.944, 20.695], [1.039, 3.946, 20.89], [4.82, 7.446, 22.28], [1.946, 5.715, 18.945], [7.408, 9.198, 21.186], [2.155, 2.198, 21.178], [7.502, 9.136, 19.118], [5.966, 2.197, 22.707], [5.288, 0.153, 17.832], [6.334, 4.169, 17.681], [10.126, 7.581, 17.846], [4.82, 0.446, 22.279], [10.072, 3.946, 22.284], [2.828, 4.112, 15.166], [2.323, 2.337, 19.023], [1.042, 7.446, 20.892], [6.293, 7.448, 20.895], [1.119, 3.86, 18.357], [4.82, 3.946, 22.279], [5.967, 5.696, 22.707], [6.54, 4.957, 14.868], [5.241, 8.916, 16.459], [1.494, 7.404, 16.142], [7.407, 2.198, 21.185], [3.525, 2.195, 22.649], [3.527, 5.698, 22.65], [0.72, 5.695, 22.705], [10.072, 7.446, 22.284], [4.967, 0.942, 13.144], [8.175, 7.407, 18.348], [3.569, 7.442, 20.694], [8.021, 6.622, 16.422], [10.095, 2.595, 18.362], [8.817, 3.945, 20.702], [7.407, 5.697, 21.187], [5.966, 9.199, 22.706], [7.634, 7.158, 14.4], [5.656, 7.443, 15.092], [5.692, 4.823, 13.185], [4.8, 7.658, 19.23], [2.286, 0.64, 13.658], [3.86, 5.183, 16.382], [0.594, 1.543, 13.289], [8.629, 9.844, 15.316], [3.574, 8.438, 17.621], [1.259, 9.355, 14.718], [9.667, 8.014, 14.875], [3.789, 2.394, 14.978], [4.31, 7.041, 13.578], [5.201, 3.77, 19.239], [7.821, 5.638, 19.113], [3.078, 0.375, 18.182], [4.009, 10.192, 15.345]]}, "structure_after_r2SCAN": {"cell_angstrom": [10.5, 10.5, 28.0], "elements": "O O O Si O O Si O O Si Si Si O O Si Si O Si O Si O Si Si Si O O Si O Si O O O Si Si O O Si O O Si O O Si O O O O O O O O O O Si O Si Si O O Si O O O O O O O O Si O O O O Hf Hf O O O O O O O O Hf Hf O O Hf O O O Hf O O O O Hf Hf O O O O Hf O Hf O O O Hf O Hf Hf O O O O O Hf Hf Hf O O O Hf Hf O O Hf O Hf O O O Hf O Hf O O O O Hf O Hf O Li Li O O Li Li O Th O O Li Li O Th O", "tags": "011011110011110001000010000011011101011110111101000011001110011110001010212112212221211212111111112222111222212212111221122122111222221121122211111111111111111", "positions_angstrom": [[9.99, 1.163, 5.49], [6.194, 1.564, 10.752], [1.471, 3.221, 16.358], [6.334, 0.602, 7.28], [10.085, 8.533, 9.469], [6.593, 6.447, 12.566], [0.35, 4.383, 13.313], [10.248, 9.502, 12.073], [8.33, 4.993, 7.982], [7.31, 4.896, 9.246], [10.153, 1.839, 9.383], [4.905, 8.487, 10.114], [8.145, 10.347, 11.093], [0.117, 3.02, 10.399], [10.016, 8.405, 7.87], [2.273, 7.023, 7.1], [2.165, 5.665, 6.202], [7.089, 7.143, 11.212], [5.89, 4.426, 8.566], [10.462, 2.546, 6.279], [2.137, 4.033, 8.271], [7.879, 7.685, 6.056], [3.147, 4.181, 12.097], [8.198, 4.75, 6.365], [9.816, 9.944, 7.369], [5.176, 10.099, 6.728], [4.969, 8.501, 6.95], [7.59, 0.715, 6.261], [5.546, 2.11, 12.148], [6.846, 6.28, 9.889], [8.616, 7.689, 7.494], [4.305, 3.111, 11.719], [9.988, 4.517, 10.539], [8.615, 9.2, 12.124], [2.608, 6.528, 8.625], [8.365, 4.373, 10.393], [9.007, 10.452, 6.044], [3.749, 5.102, 13.295], [2.634, 4.887, 10.746], [7.408, 0.786, 10.031], [1.811, 3.559, 12.888], [3.49, 7.952, 6.505], [3.079, 8.644, 11.539], [8.594, 7.662, 11.529], [8.543, 1.801, 9.489], [6.666, 2.971, 12.959], [8.546, 9.016, 5.293], [10.381, 5.139, 11.973], [6.987, 0.029, 8.644], [0.841, 7.789, 7.149], [8.214, 6.169, 5.522], [1.482, 3.083, 5.918], [2.839, 8.433, 13.095], [3.713, 0.933, 14.166], [6.249, 7.796, 6.212], [5.566, 3.624, 7.167], [1.943, 5.234, 9.336], [6.344, 8.52, 10.808], [0.39, 0.507, 9.941], [2.477, 4.132, 6.686], [10.492, 2.224, 7.862], [9.899, 3.123, 13.64], [4.062, 9.748, 10.746], [3.998, 7.382, 10.955], [1.744, 8.784, 10.674], [5.664, 2.043, 7.48], [4.088, 3.887, 6.539], [4.992, 8.235, 8.538], [0.344, 9.496, 10.519], [6.736, 4.058, 6.118], [0.326, 5.45, 9.5], [9.41, 3.754, 5.935], [3.522, 0.454, 20.532], [7.307, 0.33, 17.972], [2.109, 5.71, 21.016], [10.104, 0.54, 14.581], [1.738, 9.309, 18.978], [8.73, 2.212, 22.496], [8.732, 9.208, 22.497], [5.936, 7.367, 17.655], [0.994, 0.461, 20.731], [6.245, 3.962, 20.732], [0.672, 9.212, 22.543], [5.748, 5.715, 16.466], [10.026, 0.46, 22.123], [1.003, 5.222, 14.55], [8.438, 2.896, 16.097], [2.11, 9.21, 21.017], [8.983, 5.486, 14.23], [8.731, 5.712, 22.498], [7.055, 9.653, 16.234], [10.271, 1.563, 16.344], [7.33, 2.178, 18.866], [9.107, 0.298, 17.151], [9.983, 4.96, 17.323], [7.75, 9.118, 13.458], [1.693, 7.588, 18.02], [8.007, 3.686, 14.356], [8.774, 7.455, 20.539], [3.48, 9.208, 22.49], [8.774, 0.456, 20.54], [0.672, 2.212, 22.544], [8.29, 3.818, 18.119], [1.375, 0.272, 16.483], [10.164, 6.396, 15.852], [6.246, 0.463, 20.731], [3.521, 3.958, 20.533], [0.993, 3.96, 20.728], [4.774, 7.46, 22.118], [1.906, 5.719, 18.79], [7.362, 9.212, 21.024], [2.108, 2.212, 21.016], [7.472, 9.156, 18.957], [5.92, 2.211, 22.545], [5.253, 0.147, 17.743], [6.297, 4.194, 17.524], [10.12, 7.58, 17.728], [4.773, 0.46, 22.117], [10.026, 3.96, 22.122], [2.791, 4.116, 15.087], [2.292, 2.353, 18.865], [0.995, 7.46, 20.73], [6.247, 7.462, 20.733], [1.078, 3.868, 18.24], [4.774, 3.96, 22.117], [5.92, 5.71, 22.545], [6.555, 5.007, 14.768], [5.227, 8.954, 16.332], [1.465, 7.436, 16.006], [7.36, 2.212, 21.023], [3.479, 2.209, 22.487], [3.481, 5.712, 22.488], [0.674, 5.71, 22.543], [10.026, 7.46, 22.122], [4.927, 0.925, 13.056], [8.176, 7.43, 18.234], [3.523, 7.456, 20.532], [8.007, 6.686, 16.298], [10.044, 2.62, 18.25], [8.771, 3.959, 20.54], [7.361, 5.711, 21.025], [5.92, 9.213, 22.544], [7.624, 7.17, 14.299], [5.638, 7.48, 14.959], [5.681, 4.844, 13.108], [4.771, 7.702, 19.076], [2.243, 0.671, 13.527], [3.831, 5.21, 16.27], [0.562, 1.586, 13.21], [8.572, 9.91, 15.171], [3.54, 8.47, 17.487], [1.176, 9.376, 14.61], [9.65, 8.032, 14.734], [3.768, 2.413, 14.862], [4.251, 7.053, 13.517], [5.167, 3.764, 19.081], [7.771, 5.657, 18.953], [3.038, 0.371, 18.044], [3.942, 10.23, 15.258]]}, "run_times": ["melt and quench of 2 cells with the learned potential PET-MAD, 64 runs (159 atoms): 2,558 to 6,768 s each on 4 vCPUs (AMD EPYC, Intel Xeon).", "r²SCAN relaxation, 128 runs (159 atoms): 116 to 1,027 s each on 16 vCPUs (AMD EPYC, Intel Xeon).", "HSE06 single point, 4 runs (159 atoms): 545 to 753 s each on 16 vCPUs (Intel Xeon)."]}